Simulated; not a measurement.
{"formula": "NaCl", "space_group": "Fm-3m", "property": "the elastic constants, and the bulk, shear and Young's moduli", "method": {"name": "small strains, starting from the crystal as relaxed in AM05", "program": "VASP 6.6.1", "run_in": "AM05", "as_run": ["VASP strained the relaxed crystal, in AM05."], "in_general": "The cell is strained slightly along each independent direction, its atoms are relaxed, and the elastic constants are read from the stresses, in the ground state's own method and magnetic order. The moduli are Hill's means for a dense polycrystal at 0 K. They say how a perfect crystal gives at first, and nothing of when it yields or breaks. Our DFT code, VASP or ABINIT gives the forces and stresses, and our own scripts fit the constants to them. Outside our DFT code they also relax the atoms, and they correct VASP's stress for its cutoff."}, "notes": ["VASP strained the relaxed crystal, in AM05."], "values": {"bulk_modulus_in_GPa": 22, "shear_modulus_in_GPa": 14, "Young's_modulus_in_GPa": 35}, "structure": {"cell": {"a": 5.68}, "sites": [["Na", "4a", 0, 0, 0], ["Cl", "4b", 0.5, 0.5, 0.5]], "relaxed_in": "AM05", "starting_structure": "a measured one from the Crystallography Open Database"}, "notes_on_the_results": {"notes": ["Elastic constants in GPa (atoms relaxed under strains of about 1%): C₁₁ = 45.9, C₁₂ = 10.8, C₄₄ = 11.9.", "A polycrystal, by Hill's mean: bulk modulus 22.5 GPa, shear modulus 13.9 GPa, Young's modulus 34.7 GPa, Poisson's ratio 0.24."]}, "run_times": {"this_calculation": ["The learned potential PET-OMat, finite-difference Hessian to precondition DFT's relaxation, 2 runs (2 atoms): 1 s each on 4 vCPUs (AMD EPYC).", "VASP, AM05 relaxation in a fixed cell for the elastic constants, 2 runs (2 atoms, 7×7×7 k-mesh, 1 step): 7 to 10 s each on 16 vCPUs (AMD EPYC).", "Together these used 4.7 vCPU-minutes."]}}